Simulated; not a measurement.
{"reaction": "[Bi(HSO₄)(H₂O)₇]²⁺ ⇌ [Bi(SO₄)(H₂O)₆]⁺ + H₂O + H⁺", "what": "Loss of a proton from Bi(III) with 1 × sulfate, at a net charge of +2", "ligand": {"name": "sulfate", "as_a_neutral_molecule": "H₂SO₄", "SMILES_without_its_movable_protons,_and_with_its_donors_numbered": "[O-:1]S([O-:2])(=[O:3])=[O:4]"}, "about": "An equilibrium in water at 25 °C and infinite dilution, of the sort that decides what wet etches, cleans and polishes dissolve and keep in solution. A complex here has one central atom, and is given in its lowest form found, with whatever number of bound waters that has. Ions and ligands are crossed to fill series, so many of these species would really precipitate, polymerise or react further, or form too slowly to be seen, and none of that is considered.", "series": ["Loss of a proton from M(III) with 1 × sulfate, at a net charge of +2", "Loss of a proton from Bi(III) with 1 × L, at a net charge of +2", "Loss of a proton from Bi(III) with n × sulfate, at a net charge of +4 − 2n", "Loss of a proton from Bi(III) with 1 × sulfate, at a net charge of q"], "method": {"solvent": "There are two models of the water, both inside a continuum. The fuller one gives each solute 12 explicit outer waters, beyond any that are bound to its centre. The other has no outer waters. The continuum has no hydrogen bonds, and hydrates small or highly charged ions too weakly, so without outer waters a reaction that neutralises charge is often too favourable by many powers of ten.", "structures": "The learned potential OrbMol-v2, with a cheap continuum and corrections from DFT, searched the number of bound waters, the donors, the protons' places, the shape and the conformation. The lowest forms were then relaxed in B3LYP-D4 by PySCF, in C-PCM water with SMD's radii, with def2-SVP on H to F, def2-TZVP on heavier atoms (less the main groups' f functions), and diffuse functions on N, chalcogens and halogens. They were ranked by their free energy in ωB97M-V, the main method, less 8 kJ/mol for each bound water, which is our estimate of its gain from outer waters. The lowest was given outer waters, as were any close second and any likely form with one or two more bound waters, which may last only among outer ones. The lowest of those was then taken, by that method and the potential's vibrations, or by DFT's own where those were in doubt. It's used in every method. The model with no outer waters uses the form from which that cluster was begun, which needn't be its own lowest. Except under its clusters, a species is described below as it is with no outer waters.", "outer_waters": "The learned potential searched about 250 arrangements of the outer waters on that form, and B3LYP-D4 relaxed the whole of the likeliest cluster in which the solute keeps its protons and ligands. Its vibrations are from one-sided differences of DFT's forces, less the potential's estimate of their anharmonic error. A solute X has the chemical potential of X(H₂O)₁₂, less that of (H₂O)₁₂ at a twelfth of the liquid's concentration. One minimum so stands for the liquid's many arrangements. Bound waters may come off as it relaxes, which leaves more than 12 outer ones, and those further ones are subtracted at water's own chemical potential. The solute's conformation isn't searched again among the waters, so it may keep an inner hydrogen bond that they would really open. A free ligand, or an ion with only water's ligands, usually has the mean of two or three independent searches. Any CCSD(T) value with outer waters is ωB97M-V's, plus what CCSD(T) changes in the reaction without them, in which each proton is for this counted as H₃O⁺ less H₂O. There is none if a species has another form among the waters.", "free_energies": "All methods share the terms for nuclear motion: a rigid rotor with B3LYP-D4's unscaled harmonic vibrations, from differences of its forces, with Grimme's free-rotor entropy for modes under about 100 cm⁻¹. Small imaginary wavenumbers, which waters' nearly free turns often give, count as real. The terms include the spin's multiplicity and the symmetry number, which for a complex and its clusters is that of its donors on the nearest ideal polyhedron, halved if it's chiral and its ligand isn't. A linear complex has the whole molecule's, if that is larger. Other forms, conformers and orbital degeneracy aren't counted. Solutes are at 1 mol/L, and water is the pure liquid.", "energies": "Final energies are single points by PySCF, in the def2-TZVPD basis with density fitting, in SMD's continuum of water at 25 °C, with SMD18's radii for Br and I and at least 2 Å for each metal. Elements past Kr have def2's scalar-relativistic core potentials, and there is no other relativity, no spin–orbit coupling and no counterpoise correction. The second continuum is C-PCM, with 1.2 times the van der Waals radii (1.32 Å for H, and at least 2.4 Å for metals) and no surface tensions. The values in a vacuum are on the same structures. There most ions with two or more negative charges don't bind their last electrons, which only the basis holds in. CCSD(T) is a composite estimate of its basis limit in a vacuum, with ωB97M-V's solvation energy added: Hartree–Fock in quadruple zeta, MP2's correlation extrapolated from triple and quadruple zeta (both by PySCF), and Psi4's DLPNO-CCSD(T) less its local MP2 in triple zeta, with its normal cut-offs, but for a tight one on pairs and looser ones on triples. The bases are jun-cc-pV(n+d)Z for H, B to F and Al to Cl, cc-pwCVnZ for the d block, and aug-cc-pwCVnZ less its highest diffuse shell for the heavier p block, with core potentials from Cu on. The d block's outer cores and the heavier p block's d shells are correlated, and other cores are frozen. On 14 small reactions of ours, the local approximation was 0.014 eV (0.6% of their mean size) from canonical CCSD(T) on average, and at most 0.04 eV (3%), and bound every complex a little too weakly.", "water": "With outer waters, a water molecule's chemical potential is the step from (H₂O)₁₂ to (H₂O)₁₃, by the means of about 16 searches of each. Without them, it's that of one molecule in the continuum, at 55.34 mol/L.", "protons": "With outer waters, the proton's chemical potential is calculated, as the step from (H₂O)₁₂ to H⁺(H₂O)₁₂. Without them it isn't calculated: its hydration free energy is −1112.5 kJ/mol, which Tissandier and colleagues derived from measurements (as given by Kelly, Cramer and Truhlar, J. Phys. Chem. B 111, 408).", "properties": "Charges, spins and Wiberg's bond orders are of ωB97M-V's orbitals in SMD, in intrinsic atomic orbitals that are built on the free atoms' Hartree–Fock orbitals. The frontier levels are that calculation's too, where the lowest empty one is often a diffuse state, and the dipole is about the centre of mass.", "tests": "Of 464 species that were searched again with twice the starts, 13 came out over 14 kJ/mol lower with outer waters, which is 2.5 powers of ten in a constant, and 13 as much higher. The largest fall was 25 kJ/mol. Of 925 searches of outer waters on ions that had several, 1 ended over 25 kJ/mol above their middle one, or the lower of two. Such a stray is left out, but wouldn't be noticed in a complex with a ligand, which nearly always has only one. In 189 reactions with no outer waters, ωB97M-V/def2-QZVPPD was 2.9 kJ/mol from the main method on average (4.2% of their free energies' mean size). In 189 reactions with no outer waters, ωB97M-V by Psi4 was 0.9 kJ/mol from the main method on average (1.3% of their free energies' mean size).", "runs": "The runs below include those on rival forms, whose warnings needn't apply to the forms that are used."}, "results": [{"model": "with 12 outer waters", "equation": "[Bi(HSO₄)(H₂O)₇]²⁺ ⇌ [Bi(SO₄)(H₂O)₆]⁺ + H₂O + H⁺", "known_error": "Against 183 pKa values of complexes and oxoacids that were measured, or follow from measured constants, ωB97M-V's values with 12 outer waters were 1.6 powers of ten off on average (26% of their mean size), with a mean error of −0.3. The other methods' average misses were: PBE0-D3(BJ) 2.2, r²SCAN-D4 2.6, CCSD(T) 2.1 (on 81). Between like-charged cases that differ only in the ion or the ligand, the 1548 changes were off by 55% of their measured mean size, and 90% of the 1221 of a power of ten or more had the right sign. Within one oxidation state, the 563 changes were off by 80% of their measured mean size, and 85% of the 362 of a power of ten or more had the right sign. The check of ωB97M-V, whose marks were 2 powers of ten, 50% and 85%, was missed. For the 27 with this case's charges, the mean error was −0.4, with a standard deviation of 1.6. For the 4 with this ion, the mean error was +0.4. Too few have this ligand to give an error for those.", "scatter": "Independent searches of one solute's outer waters scatter by about 6 kJ/mol, which here is a standard deviation of about 1.4 in the value.", "pKa": {"ωB97M-V": -3.8, "PBE0-D3(BJ)": -6.9, "r²SCAN-D4": -5.8, "CCSD(T)": -4.7}, "agreement": "The 4 methods agree in sign, and span 3.1, or 82% of ωB97M-V's value. They share the structures and the model of the water, whose errors aren't in that spread."}, {"model": "with no outer waters", "equation": "[Bi(HSO₄)(H₂O)₇]²⁺ ⇌ [Bi(SO₄)(H₂O)₆]⁺ + H₂O + H⁺", "known_error": "Against 184 pKa values of complexes and oxoacids that were measured, or follow from measured constants, ωB97M-V's values with no outer waters were 3.7 powers of ten off on average (61% of their mean size), with a mean error of −1.6. The other methods' average misses were: PBE0-D3(BJ) 3.7, r²SCAN-D4 3.6, LC-ωPBE-D3(BJ) 3.8, CCSD(T) 4.3 (on 98). Between like-charged cases that differ only in the ion or the ligand, the 1583 changes were off by 91% of their measured mean size, and 87% of the 1256 of a power of ten or more had the right sign. Within one oxidation state, the 564 changes were off by 118% of their measured mean size, and 85% of the 363 of a power of ten or more had the right sign. The check of ωB97M-V, whose marks were 2 powers of ten, 50% and 85%, was missed. For the 27 with this case's charges, the mean error was −3.1, with a standard deviation of 2.6. For the 4 with this ion, the mean error was −2.9. Too few have this ligand to give an error for those.", "pKa": {"ωB97M-V": -6.8, "PBE0-D3(BJ)": -5.0, "r²SCAN-D4": -5.2, "LC-ωPBE-D3(BJ)": -5.1, "CCSD(T)": -6.1}, "agreement": "The 5 methods agree in sign, and span 1.8, or 26% of ωB97M-V's value. They share the structures and the model of the water, whose errors aren't in that spread.", "in_another_continuum": {"ωB97M-V in C-PCM": -9.8}}], "free_energy's_parts_kJ_per_mol": {"ωB97M-V energy in a vacuum": 646.3, "ωB97M-V SMD solvation": 514.1, "the protons' cited hydration": -1112.5, "B3LYP-D4 nuclear motion, with spin and symmetry": -86.4, "total with no outer waters": -38.6, "ωB97M-V change to the model with outer waters": 17.0, "total with 12 outer waters": -21.6}, "species": [{"species": "[Bi(HSO₄)(H₂O)₇]²⁺", "spin": "singlet", "coordination_number": 8, "shape": "dodecahedral", "bonds_to_the_centre": [{"donor": "sulfuryl O of HSO₄", "B3LYP-D4_lengths_Å": [2.483], "ωB97M-V_bond_orders": [0.25]}, {"donor": "H₂O", "B3LYP-D4_lengths_Å": [2.465, 2.501, 2.504, 2.513, 2.518, 2.527, 2.634], "ωB97M-V_bond_orders": [0.27, 0.24, 0.24, 0.24, 0.23, 0.23, 0.17]}], "ωB97M-V_charges_e": {"Bi": 1.85, "HSO₄": -0.84, "H₂O, on average": 0.14}, "the_ligands'_movable_protons_are_on": {"sulfuryl O": 1}, "most_positive_proton": {"on": "O", "ωB97M-V_charge_e": 0.44, "B3LYP-D4_bond_length_Å": 0.973}, "ωB97M-V_levels_eV": {"highest filled": -10.764, "lowest empty": 0.371}, "ωB97M-V_dipole_D": 27.28, "ωB97M-V_SMD_solvation_energy_kJ_per_mol": -1155.4, "CCSD_T1_diagnostic": 0.0135, "B3LYP-D4_zero_point_energy_kJ_per_mol": 524.7, "symmetry_number": 1, "searched": {"relaxations by the learned potential": 220, "constitutions ranked by DFT": 29, "forms that DFT began to relax": 9}, "other_forms": [{"form": "[Bi(HSO₄)(H₂O)₆]²⁺", "spin": "singlet", "shape": "square antiprismatic", "donors": {"sulfuryl O of HSO₄": 2, "H₂O": 6}, "the_ligands'_movable_protons_are_on": {"sulfuryl O": 1}, "free_energy_above_it_with_no_outer_waters_kJ_per_mol": {"ωB97M-V": 6.1, "PBE0-D3(BJ)": 8.0, "r²SCAN-D4": 9.3, "LC-ωPBE-D3(BJ)": 4.2}}], "B3LYP-D4_harmonic_wavenumbers_cm⁻¹": "22i 32 39 42 57 65 81 92 98 99 105 112 114 121 132 143 146 158 168 179 187 193 216 222 230 243 249 258 300 330 332 405 425 429 433 449 457 482 486 509 539 541 558 562 567 574 577 615 629 772 792 815 1000 1113 1231 1336 1557 1567 1568 1570 1572 1582 1590 3205 3422 3727 3728 3729 3731 3733 3735 3789 3805 3805 3811 3812 3812 3812", "B3LYP-D4_atoms_Å": "Bi 0.000 0.000 0.000; O 1.300 0.156 2.110; S 2.064 -0.837 2.909; O 2.710 -0.255 4.057; O 3.259 -1.301 1.969; O 1.247 -2.016 3.184; O -0.780 -1.518 -1.828; O -0.980 1.449 -1.792; O 1.959 0.971 -1.238; O 1.891 -1.810 -0.290; O -0.718 -2.053 1.287; O -0.060 2.359 0.878; O -2.282 0.349 0.866; H -1.527 2.163 -1.421; H -0.609 -2.453 -1.624; H -2.808 -0.469 0.870; H 1.819 1.911 -1.443; H 0.420 2.975 0.298; H -0.086 -2.203 2.031; H 2.390 -1.684 -1.115; H -1.737 -1.458 -1.991; H 2.774 0.941 -0.707; H 1.523 -2.709 -0.338; H -1.562 0.973 -2.408; H -2.799 1.000 0.361; H 0.413 2.388 1.728; H -0.664 -2.847 0.731; H 2.891 -1.585 1.083", "its_clusters_with_outer_waters": [{"hydrogen_bonds_given_to_the_outer_waters": 13, "hydrogen_bonds_taken_from_them": 4, "ωB97M-V_charge_on_them_e": 0.68, "B3LYP-D4_bonds_to_the_centre_Å": {"sulfuryl O of HSO₄": [2.585], "H₂O": [2.371, 2.428, 2.485, 2.519, 2.58, 2.638, 2.683]}, "ωB97M-V_chemical_potential_less_that_with_no_outer_waters_kJ_per_mol": -29.1}], "the_first_cluster's_B3LYP-D4_atoms_Å": "Bi 0.000 0.000 0.000; O 2.138 -0.250 1.430; S 2.907 -1.328 2.065; O 4.191 -0.869 2.564; O 3.255 -2.361 0.929; O 2.090 -2.035 3.061; O -1.087 -1.111 -2.132; O -0.856 1.913 -1.226; O 1.885 1.349 -0.896; O 1.197 -2.339 -0.545; O -0.540 -1.334 2.141; O -0.015 1.690 1.663; O -2.478 -0.156 0.428; H -1.846 1.877 -1.294; H -1.672 -1.782 -1.707; H -2.670 -1.107 0.231; H 1.679 2.271 -0.601; H 0.240 2.573 1.295; H 0.275 -1.573 2.629; H 1.326 -2.350 -1.530; H -1.671 -0.560 -2.708; H 2.742 1.142 -0.457; H 0.581 -3.087 -0.315; H -0.528 1.919 -2.160; H -2.967 0.375 -0.255; H -0.870 1.721 2.158; H -1.039 -0.733 2.726; H 2.458 -2.434 0.277; O 3.713 3.672 1.562; H 3.703 3.547 2.523; H 4.030 2.813 1.194; O -2.557 -2.728 -0.452; H -1.876 -3.346 -0.088; H -3.338 -3.266 -0.650; O 1.273 3.681 0.415; H 2.142 3.800 0.883; H 1.016 4.551 0.075; O -2.522 0.499 -3.836; H -2.849 0.130 -4.670; H -1.731 1.041 -4.059; O 4.442 1.261 0.394; H 5.281 1.280 -0.092; H 4.563 0.592 1.095; O -2.245 0.907 2.916; H -2.622 0.554 2.078; H -2.983 1.269 3.427; O 1.226 -2.022 -3.216; H 1.131 -2.804 -3.780; H 0.306 -1.716 -3.027; O -0.110 1.840 -3.859; H 0.097 2.678 -4.301; H 0.637 1.252 -4.060; O -3.496 1.439 -1.458; H -4.244 2.083 -1.408; H -3.413 1.134 -2.388; O -5.564 3.224 -1.298; H -5.324 4.049 -0.846; H -6.319 2.882 -0.793; O -0.444 -4.270 0.329; H -0.389 -5.130 -0.114; H -0.047 -4.402 1.232; O 0.818 -4.527 2.699; H 1.298 -3.685 2.847; H 0.247 -4.629 3.476"}, {"species": "[Bi(SO₄)(H₂O)₆]⁺", "spin": "singlet", "coordination_number": 7, "shape": "capped trigonal prismatic", "opposite_each_other": ["H₂O and H₂O", "H₂O and sulfuryl O of SO₄"], "bonds_to_the_centre": [{"donor": "sulfuryl O of SO₄", "B3LYP-D4_lengths_Å": [2.311], "ωB97M-V_bond_orders": [0.4]}, {"donor": "H₂O", "B3LYP-D4_lengths_Å": [2.425, 2.433, 2.5, 2.539, 2.559, 2.608], "ωB97M-V_bond_orders": [0.3, 0.3, 0.24, 0.22, 0.21, 0.18]}], "ωB97M-V_charges_e": {"Bi": 1.85, "SO₄": -1.54, "H₂O, on average": 0.12}, "most_positive_proton": {"on": "O", "ωB97M-V_charge_e": 0.435, "B3LYP-D4_bond_length_Å": 0.973}, "ωB97M-V_levels_eV": {"highest filled": -10.192, "lowest empty": 0.485}, "ωB97M-V_dipole_D": 28.55, "ωB97M-V_SMD_solvation_energy_kJ_per_mol": -610.5, "CCSD_T1_diagnostic": 0.0146, "B3LYP-D4_zero_point_energy_kJ_per_mol": 426.0, "symmetry_number": 0.5, "searched": {"relaxations by the learned potential": 660, "constitutions ranked by DFT": 84, "forms that DFT began to relax": 17}, "other_forms": [{"form": "[Bi(SO₄)(H₂O)₇]⁺", "spin": "singlet", "shape": "dodecahedral", "donors": {"sulfuryl O of SO₄": 1, "H₂O": 7}, "free_energy_above_it_with_no_outer_waters_kJ_per_mol": {"ωB97M-V": 1.0, "PBE0-D3(BJ)": 7.6, "r²SCAN-D4": -0.1, "LC-ωPBE-D3(BJ)": 7.3}}, {"form": "[Bi(SO₄)(H₂O)₆]⁺", "spin": "singlet", "shape": "square antiprismatic", "donors": {"sulfuryl O of SO₄": 2, "H₂O": 6}, "free_energy_above_it_with_no_outer_waters_kJ_per_mol": {"ωB97M-V": 0.2, "PBE0-D3(BJ)": 7.7, "r²SCAN-D4": 3.7, "LC-ωPBE-D3(BJ)": 4.3}}], "B3LYP-D4_harmonic_wavenumbers_cm⁻¹": "1i 35 39 45 63 70 78 86 92 100 104 112 121 127 131 140 173 194 210 215 229 237 262 284 313 381 387 398 400 403 441 442 446 459 508 516 534 572 585 606 618 641 879 921 969 986 1070 1168 1563 1566 1567 1570 1580 1593 3094 3138 3729 3736 3740 3743 3772 3773 3807 3816 3820 3823", "B3LYP-D4_atoms_Å": "Bi 0.000 0.000 0.000; O -0.168 2.074 1.007; S -0.215 3.474 0.376; O -0.289 4.451 1.455; O 1.017 3.627 -0.436; O -1.414 3.518 -0.498; O 0.695 -0.342 2.417; O 2.141 -1.489 -0.030; O -1.498 1.111 -1.550; O 1.607 1.219 -1.360; O -0.564 -1.747 -1.783; O -2.242 -0.505 0.985; H 2.309 -1.858 -0.913; H -2.339 -0.121 1.874; H 0.578 -1.258 2.721; H 0.233 -2.173 -2.141; H -1.152 1.106 -2.458; H 2.518 0.948 -1.154; H 0.172 0.203 3.029; H -1.574 2.074 -1.279; H -1.029 -1.381 -2.554; H 2.048 -2.261 0.552; H -2.965 -0.122 0.459; H 1.528 2.184 -1.101", "forms_compared_with_outer_waters": {"about": "Each is from its own search, and as DFT left it. Their free energies are by ωB97M-V and the learned potential's vibrations, and are unsure by about 10 kJ/mol. ", "forms": [{"form": "[Bi(SO₄)(H₂O)₆]⁺", "spin": "singlet", "shape": "capped trigonal prismatic", "donors": {"sulfuryl O of SO₄": 1, "H₂O": 6}, "free_energy_kJ_per_mol": 0}, {"form": "[Bi(SO₄)(H₂O)₇]⁺", "spin": "singlet", "shape": "dodecahedral", "donors": {"sulfuryl O of SO₄": 1, "H₂O": 7}, "free_energy_kJ_per_mol": 1}]}, "its_clusters_with_outer_waters": [{"hydrogen_bonds_given_to_the_outer_waters": 10, "hydrogen_bonds_taken_from_them": 7, "ωB97M-V_charge_on_them_e": 0.36, "B3LYP-D4_bonds_to_the_centre_Å": {"sulfuryl O of SO₄": [2.341], "H₂O": [2.395, 2.438, 2.512, 2.543, 2.552, 2.61]}, "ωB97M-V_chemical_potential_less_that_with_no_outer_waters_kJ_per_mol": -28.2}], "the_first_cluster's_B3LYP-D4_atoms_Å": "Bi 0.000 0.000 0.000; O 0.223 1.821 1.453; S 0.581 3.277 1.246; O 0.603 3.905 2.580; O 1.894 3.351 0.578; O -0.471 3.887 0.389; O 0.254 -0.809 2.365; O 1.565 -2.088 0.001; O -0.889 1.816 -1.362; O 2.090 0.950 -0.683; O -0.085 -0.836 -2.400; O -2.384 0.306 0.859; H 1.497 -2.621 -0.824; H -2.360 0.112 1.828; H 0.392 -1.782 2.471; H 0.340 -1.718 -2.509; H -0.371 1.888 -2.209; H 2.828 0.442 -0.225; H -0.517 -0.530 2.922; H -0.807 2.680 -0.894; H -1.038 -0.930 -2.693; H 1.409 -2.694 0.763; H -2.644 1.264 0.824; H 2.144 1.873 -0.322; O 1.209 -3.329 2.402; H 2.001 -3.155 2.977; H 0.838 -4.180 2.677; O -2.956 2.953 1.133; H -3.721 3.405 0.748; H -2.158 3.421 0.795; O -3.976 -1.243 -0.755; H -3.435 -0.717 -0.118; H -3.967 -2.148 -0.409; O 3.368 -2.497 3.831; H 3.325 -2.649 4.787; H 3.231 -1.526 3.716; O 1.230 -3.255 -2.465; H 1.998 -3.354 -3.051; H 0.719 -4.074 -2.568; O 3.804 -0.566 0.641; H 3.544 -0.285 1.551; H 3.179 -1.297 0.439; O -1.902 2.868 3.768; H -1.024 3.227 3.529; H -2.435 2.993 2.954; O 0.525 1.543 -3.643; H 0.499 0.599 -3.366; H 1.449 1.814 -3.528; O 2.591 2.656 4.132; H 2.317 2.668 5.062; H 1.875 3.128 3.650; O 2.756 0.086 3.110; H 2.735 0.993 3.499; H 1.823 -0.122 2.877; O -1.938 0.159 3.560; H -2.454 -0.242 4.275; H -1.899 1.136 3.743; O -2.646 -0.939 -3.108; H -2.884 -1.665 -3.705; H -3.163 -1.101 -2.277"}], "run_times": ["a search by a learned potential (OrbMol-v2, with a cheap continuum), with single points and forces by B3LYP-D4 in C-PCM water in PySCF, 3 runs (24 to 28 atoms): 514 to 1,135 s each on 16 vCPUs (AMD EPYC, Intel Xeon).", "relaxation of the likeliest forms by B3LYP-D4 in C-PCM water, in PySCF, 2 runs (27 to 28 atoms): 1,218 to 1,223 s each on 16 vCPUs (AMD EPYC).", "a search by a learned potential (OrbMol-v2, with a cheap continuum), with single points by B3LYP-D4 in C-PCM water in PySCF (3 atoms): 18 s on 8 vCPUs (AMD EPYC).", "relaxation of the likeliest forms by B3LYP-D4 in C-PCM water, in PySCF (3 atoms): 17 s on 4 vCPUs (AMD EPYC).", "vibrations by B3LYP-D4 in C-PCM water, in PySCF (3 atoms): 5 s on 4 vCPUs (AMD EPYC).", "def2-TZVPD single points in PySCF, in four functionals in SMD water, and in ωB97M-V also in C-PCM and a vacuum, 9 runs (3 to 25 atoms): 11 to 1,441 s each on 4 vCPUs (AMD EPYC, Intel Xeon).", "def2-TZVPD single points in PySCF, in four functionals in SMD water, and in ωB97M-V also in C-PCM and a vacuum, 6 runs (27 to 28 atoms): 520 to 755 s each on 8 vCPUs (AMD EPYC, Intel Xeon).", "vibrations by B3LYP-D4 in C-PCM water, in PySCF, 5 runs (24 to 28 atoms): 722 to 1,622 s each on 16 vCPUs (AMD EPYC, Intel Xeon).", "a search of outer waters by a learned potential (OrbMol-v2, with a cheap continuum), 3 runs (60 to 64 atoms): 891 to 1,794 s each on 32 vCPUs (AMD EPYC, Intel Xeon).", "relaxation with outer waters by B3LYP-D4 in C-PCM water, in PySCF, 3 runs (60 to 64 atoms): 979 to 1,182 s each on 32 vCPUs (AMD EPYC, Intel Xeon).", "vibrations with outer waters by B3LYP-D4 in C-PCM water, in PySCF, 7 runs (60 to 64 atoms): 2,117 to 4,096 s each on 32 vCPUs (AMD EPYC, Intel Xeon).", "def2-TZVPD single points in PySCF, in three functionals in SMD water, 3 runs (60 to 64 atoms): 1,112 to 1,376 s each on 32 vCPUs (AMD EPYC, Intel Xeon).", "a search by a learned potential (OrbMol-v2, with a cheap continuum), with single points by B3LYP-D4 in C-PCM water in PySCF (21 atoms): 357 s on 16 vCPUs (AMD EPYC).", "relaxation of the likeliest forms by B3LYP-D4 in C-PCM water, in PySCF, 2 runs (21 to 24 atoms): 759 to 860 s each on 8 vCPUs (AMD EPYC, Intel Xeon)."]}